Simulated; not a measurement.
{"formula": "Mg2ZnN2", "space_group": "I4/mmm", "property": "point defect", "of": {"defect": "O on N's site"}, "method": {"name": "r²SCAN supercell at one k-point, searched from several starting structures in PBEsol, relaxed in VASP, given its energies by single points in our DFT code, corrected for its size, and set against HSE06's band edges", "program": "VASP 6.6.1 for the supercells' structures, with our DFT code for their energies, our DFT code for the band edges and the permittivity, and pydefect 0.10.1 for the correction", "known_error": "Twenty donors' levels were 0.15 eV from measured ones on average, but the seven deeper than 0.1 eV were 0.4 off and the worst 1.4; formation energies were 0.5 eV off for Schottky and Frenkel pairs, nearly all in halides, and a like calculation of neutral oxygen vacancies was 0.8 eV off. All those tests but the oxygen vacancies' had VASP's energies for the supercells, and not our DFT code's. The cells weren't relaxed again in our DFT code, which would usually change the energies only slightly."}, "notes": ["Charges from +1 to −1 were calculated, in a supercell of 65 atoms whose images lie 10.0 Å apart. There, at one mean-value k-point, away from Γ, VASP relaxed ten defect structures with PBEsol, and then, with r²SCAN, the best at each charge that the defect held. A relaxation stops, often at its first step in the second functional, once it is predicted to gain under 4 meV more in the first or 8 meV in the second, and that gain is counted. One that runs out of steps may have up to 50 meV left. The size correction (after Kumagai and Oba) uses a static permittivity of 11.7 to 12.7 by axis.", "Only the nearest neighbours are listed, so longer bonds may be left out."], "caution": "Some of these results are doubtful; see the notes after them.", "values": {"host_band_gap_eV": 1.33, "stable_charges": [1, 0], "further_charges_may_be_stable": true, "transition_levels": [{"charges": "+1/0", "above_valence_band_eV": 1.29, "below_conduction_band_eV": 0.04, "kind": "shallow donor"}], "formation_energy_with_fermi_level_at_valence_band_top_eV": {"+1": -0.11, "0": 1.19}, "formation_energy_with_fermi_level_in_mid_gap_eV": 0.56, "growth_for_these_energies": {"chemical_potentials_from_elements_at_0_K_eV": {"O": -4.61, "N": -0.31}, "in_equilibrium_with": ["the phases into which the crystal would decompose, in its place", "elemental Zn", "solid Mg₃N₂ from the Materials Project", "solid Mg₅Zn₄N₆ from our own calculations", "solid MgO from the Materials Project"]}}, "structure": {"cell": {"a": 3.128, "c": 12.132}, "sites": [["Mg", "4e", 0, 0, 0.3277], ["Zn", "2a", 0, 0, 0], ["N", "4e", 0, 0, 0.1504]], "relaxed_in": "r²SCAN", "starting_structure": "a calculated one, made by putting other elements into a structure from the Materials Project or the Crystallography Open Database and relaxing it with the learned potential PET-OMat"}, "ground_state": {"method": "r²SCAN", "program": "our DFT code", "energy_above_hull_meV_per_atom": 62, "magnetic_order": "none"}, "notes_on_the_results": {"notes": ["Aligned by the mean electrostatic potential, HSE06's valence-band top lies 0.57 eV below r²SCAN's, and its conduction-band bottom 0.01 eV above r²SCAN's, whose gap is 0.75 eV with the supercell's settings. Unless it is said below, a deep level stays put while those edges move, so its depth changes by that edge's shift.", "The formation energies and levels are from single points in our DFT code with r²SCAN, at the same k-point, on the structures that VASP relaxed: the perfect cell's and the defect's at a charge of +1. The elements' energies are our DFT code's too, as the chemical potentials are. The structures, the spins, the orbitals that decide which states count and the band masses are VASP's. So are r²SCAN's own gap and band edges above.", "The level (+1/0) is shallow: no deeper state of its electron was found by a search that began in PBEsol, and a hydrogen-like model with a calculated band mass of 0.42 free-electron masses binds it by roughly 0.038 eV.", "At a charge of +1, it has 1 Zn at 1.86 Å and 5 Mg at 2.12 to 2.30 Å, where N had 1 Zn at 1.82 Å and 5 Mg at 2.15 to 2.23 Å.", "By these energies the crystal can't form from N₂ at 1000 K and 1 bar (−1.03 eV for N), so, of the growths that its competing phases allow, the one that needs the least of that gas is taken, whether or not it is the best. These energies put the crystal 45 meV per atom above its competing phases of other formulas, so it is taken as level with them, which narrows the chemical potentials' range or fixes them.", "At a charge of −1 the extra electrons spread widely from each of the search's usual starting structures that settled in PBEsol, whose conduction band lies too low. So four distorted starting structures were relaxed again at a k-point where that band lies 0.14 eV higher. None gave a settled structure with those electrons localised in the gap. A DX centre isn't ruled out.", "With the Fermi level less than 0.11 eV above the valence-band top its energy is below zero, so it would form until it had pushed the Fermi level back.", "The remaining notes are on the crystal's structure and ground state.", "The crystal lies 62 meV per atom above another structure of this formula, one from our own calculations in space group I4/mmm too but with its atoms arranged differently.", "At its size, the gap in r²SCAN is typically 20 to 40% too narrow, by our tests, and can be under half the real one."]}, "run_times": {"this_property": ["Our DFT code, r²SCAN single point (5 atoms, 144 k-points): 3 s on 4 vCPUs (Intel Xeon Platinum 8488C).", "Our DFT code, HSE06 single point with band energies (5 atoms, 243 k-points, bands at 2 k-points): 17 s on 16 vCPUs (Intel Xeon).", "Our DFT code, r²SCAN single point with band energies (5 atoms, 486 k-points, bands at 4 k-points): 3 s on 4 vCPUs (Intel Xeon 6975P-C).", "Our DFT code, r²SCAN DFPT Γ-point phonons, permittivity and Born charges with their ground state (5 atoms, 400 k-points, further k-points of its own for the field's response): 14 s on 16 vCPUs (AMD EPYC).", "pydefect, finite-size charge corrections, 9 runs: 1 to 3 s each on 4 vCPUs, summing to 17 s.", "Our DFT code, r²SCAN single point, 2 runs (65 atoms, 1 k-point): 14 s (charged cell) and 17 s on 4 vCPUs (Intel Xeon).", "Its runs, timed or not, include those on the perfect crystal, and any on an element, but not those behind its hull of competing phases."]}}